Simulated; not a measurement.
{"formula": "AlCrIrO6", "space_group": "P4_2nm", "property": "electric field gradients and quadrupole couplings", "method": {"name": "r²SCAN+U (U = 1 eV on Cr)", "program": "dft", "known_error": "These runs use the DFT code's usual PAW data, as the ground state did."}, "notes": ["The gradients are for atoms at rest. Vzz is the tensor's principal value of largest size. A coupling is the size of eQVzz/h, for the isotope's tabulated quadrupole moment Q (Stone, IAEA, INDC(NDS)-0833, 2021). A site's number counts its element's sites in the structure's order.", "Spin–orbit coupling is left out, which can move the gradients at and beside Ir. In our tests it moved some heavy elements' by next to nothing, and Bi's in Bi₂Se₃ by over half.", "The gradients are those of the magnetic state, whose order, uneven filling of the orbitals or slight distortion can give a site a gradient or an asymmetry that the structure's symmetry forbids. Where it makes a site's atoms differ, the largest is given. An NQR line leaves out the hyperfine field of that order, which would split it.", "The gradient at Ir depends on how its open d shell is filled, which spin–orbit coupling, left out here, can change. In our tests on four salts of Fe with nearly degenerate d orbitals, the splittings were mostly 1.6 to 3 times too large.", "The remaining notes are on the crystal's structure and ground state.", "The magnetic orders were compared without spin–orbit coupling, which is strong on Ir, and can change which is lowest.", "r²SCAN+U can choose the wrong magnetic order, or give one to a crystal that really has none."], "caution": "Some of these results are doubtful; see the notes after them.", "values": {"sites": {"Al": {"Vzz_1e21_V_per_m2": 1.03, "asymmetry": 0.21, "isotope": "27Al", "quadrupole_coupling_size_MHz": 3.64, "highest_NQR_line_MHz": 1.08}, "Cr": {"Vzz_1e21_V_per_m2": -2.81, "asymmetry": 0.71, "isotope": "53Cr", "quadrupole_coupling_size_MHz": 10.2, "highest_NQR_line_MHz": 5.51}, "Ir": {"Vzz_1e21_V_per_m2": -32.7, "asymmetry": 0.85, "Vzz_axis": "along c", "isotope": "191Ir", "quadrupole_coupling_size_MHz": 646, "highest_NQR_line_MHz": 360}, "O1": {"Vzz_1e21_V_per_m2": 5.91, "asymmetry": 0.21, "isotope": "17O", "quadrupole_coupling_size_MHz": 3.66, "highest_NQR_line_MHz": 1.09}, "O2": {"Vzz_1e21_V_per_m2": 5.86, "asymmetry": 0.19, "isotope": "17O", "quadrupole_coupling_size_MHz": 3.63, "highest_NQR_line_MHz": 1.08}, "O3": {"Vzz_1e21_V_per_m2": 5.84, "asymmetry": 0.37, "isotope": "17O", "quadrupole_coupling_size_MHz": 3.61, "highest_NQR_line_MHz": 1.06}}}, "structure": {"cell": {"a": 4.436, "c": 8.898}, "sites": [["Al", "2a", 0, 0, 0], ["Cr", "2a", 0, 0, 0.3324], ["Ir", "2a", 0, 0, 0.6674], ["O", "4c", 0.1949, 0.1949, 0.8372], ["O", "4c", 0.196, 0.196, 0.1636], ["O", "4c", 0.1998, 0.1998, 0.498]], "relaxed_in": "r²SCAN+U (U = 1 eV on Cr)", "starting_structure": "a calculated one from the Alexandria database"}, "ground_state": {"method": "r²SCAN+U", "program": "dft", "energy_above_hull_meV_per_atom": 15, "magnetic_order": "antiferromagnetic"}, "notes_on_the_results": {"notes": ["By Löwdin's projections in the DFT code, Ir's d orbitals hold 6.74 electrons, and dxy + dx²−y² − (dxz + dyz)/2 − dz² is −0.25, with z along the axis of Vzz. These counts move charge from anions to cations, so they compare only between sites with like neighbours, and to about 0.03 electron. A positive imbalance makes Vzz more positive, but uneven p orbitals, which aren't counted, often outweigh it.", "The gradient at Ir is less sure than the known error says.", "Where the asymmetry is near 1, Vzz's sign and axis say little.", "The remaining notes are on the crystal's structure and ground state.", "The electrons with a U may settle in several states, and this is the lowest that a search found in this cell.", "The crystal has moments on Ir, which has no U, and in our tests on such compounds so narrow a gap in r²SCAN+U was typically a seventh of HSE06's.", "We don't give the band gap with spin–orbit coupling, which is in doubt."]}, "run_times": {"this_property": ["r²SCAN+U single point with electric field gradients (36 atoms, 147 k-points, spin-polarised): 3.7 min on 4 vCPUs (Intel Xeon).", "r²SCAN+U single point (36 atoms, 147 k-points, spin-polarised): 33 s on 16 vCPUs (AMD EPYC).", "Together these used 24 vCPU-minutes."]}}